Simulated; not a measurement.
{"formula": "Cu8In3Sn", "space_group": "R3m", "property": "electric field gradients and quadrupole couplings", "method": {"name": "r²SCAN", "program": "dft", "known_error": "In our tests on 74 crystals, 83 quadrupole couplings of various elements lay typically 10% from the measured ones, and within 25% four times in five, though small ones can be far off."}, "notes": ["The gradients are for atoms at rest. Vzz is the tensor's principal value of largest size. A coupling is the size of eQVzz/h, for the isotope's tabulated quadrupole moment Q (Stone, IAEA, INDC(NDS)-0833, 2021). A site's number counts its element's sites in the structure's order.", "Spin–orbit coupling is left out, which can move the gradients at and beside In and Sn. In our tests it moved some heavy elements' by next to nothing, and Bi's in Bi₂Se₃ by over half.", "The remaining notes are on the crystal's structure and ground state.", "r²SCAN puts grey tin, the reference for Sn, about 0.1 eV per atom too far below white tin, the metal (against the real difference in Mehl et al., arXiv:2010.07168). So a metal's formation energy can be about 0.1 eV too high for each Sn atom, as our fit to measured intermetallics also finds, with a wide scatter. That changes its energy above the hull only where elemental Sn is a competing phase."], "structure": {"cell": {"a": 5.007, "c": 24.495}, "sites": [["Cu", "3a", 0, 0, 0], ["Cu", "3a", 0, 0, 0.5], ["Cu", "9b", 0.1666, 0.8334, 0.0833], ["Cu", "9b", 0.1665, 0.8335, 0.5831], ["In", "3a", 0, 0, 0.1857], ["In", "3a", 0, 0, 0.6892], ["In", "3a", 0, 0, 0.8132], ["Sn", "3a", 0, 0, 0.3118]], "relaxed_in": "r²SCAN", "starting_structure": "a calculated one from the Alexandria database"}, "values": {"sites": {"Cu1": {"Vzz_1e21_V_per_m2": -6.8, "asymmetry": 0.0, "Vzz_axis": "along c", "isotope": "63Cu", "quadrupole_coupling_size_MHz": 36.2, "highest_NQR_line_MHz": 18.1}, "Cu2": {"Vzz_1e21_V_per_m2": -6.57, "asymmetry": 0.0, "Vzz_axis": "along c", "isotope": "63Cu", "quadrupole_coupling_size_MHz": 34.9, "highest_NQR_line_MHz": 17.5}, "Cu3": {"Vzz_1e21_V_per_m2": -6.61, "asymmetry": 0.05, "Vzz_axis": "at 34° to its shortest bond (to Cu)", "isotope": "63Cu", "quadrupole_coupling_size_MHz": 35.1, "highest_NQR_line_MHz": 17.6}, "Cu4": {"Vzz_1e21_V_per_m2": -6.58, "asymmetry": 0.07, "Vzz_axis": "at 35° to its shortest bond (to Cu)", "isotope": "63Cu", "quadrupole_coupling_size_MHz": 35.0, "highest_NQR_line_MHz": 17.5}, "In1": {"Vzz_1e21_V_per_m2": null}, "In2": {"Vzz_1e21_V_per_m2": null}, "In3": {"Vzz_1e21_V_per_m2": null}, "Sn": {"Vzz_1e21_V_per_m2": null}}}, "ground_state": {"method": "r²SCAN", "program": "dft", "energy_above_hull_meV_per_atom": 26, "magnetic_order": "none"}, "notes_on_the_results": {"notes": ["In 10²¹ V/m², Vzz comes out as +0.33 (asymmetry 0.00) at In1, −0.41 (asymmetry 0.00) at In2, −0.27 (asymmetry 0.00) at In3 and −0.28 (asymmetry 0.00) at Sn. That isn't given as a value, since it changes much with the k-points.", "By Löwdin's projections, Cu1's d orbitals hold 9.77 electrons, and dxy + dx²−y² − (dxz + dyz)/2 − dz² is 0.00, with z along the axis of Vzz; Cu3's d orbitals hold 9.77 electrons, and dxy + dx²−y² − (dxz + dyz)/2 − dz² is 0.00, with z along the axis of Vzz; Cu4's d orbitals hold 9.77 electrons, and dxy + dx²−y² − (dxz + dyz)/2 − dz² is 0.00, with z along the axis of Vzz. These counts move charge from anions to cations, so they compare only between sites with like neighbours, and to about 0.03 electron. A positive imbalance makes Vzz more positive, but uneven p orbitals, which aren't counted, often outweigh it."]}, "run_times": {"this_property": ["r²SCAN single point with electric field gradients (12 atoms, 1,323 k-points): 32 s on 16 vCPUs (AMD EPYC).", "r²SCAN single point with electric field gradients (12 atoms, 500 k-points): 44 s on 4 vCPUs (AMD EPYC).", "r²SCAN single point (12 atoms, 500 k-points): 53 s on 4 vCPUs (AMD EPYC).", "Together these used 15 vCPU-minutes."]}}